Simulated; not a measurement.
{"formula": "V2AlC", "space_group": "P6_3/mmc", "property": "dilute substitutional solute", "of": {"solute": "Sn"}, "method": {"name": "r²SCAN supercell, relaxed in a fixed cell and corrected for its strain", "program": "dft", "known_error": "In pure non-magnetic metals, plain r²SCAN missed 22 measured heats of solution by 0.13 eV on average and up to 0.5, 32 changes of volume by 0.6 Å³ and up to 3.8, with transition metals' the worst, and 18 bindings with a vacancy by 0.07 eV and up to 0.2, and all three heats at saturation were 0.3 to 0.7 eV too high; no compound was checked."}, "notes": ["One atom of Sn took the place of one of Al or V or C in a supercell of 96 atoms that repeats every 10.0 Å, and the atoms were relaxed in the fixed cell. Each of three unlike sites was calculated.", "No site between the atoms was calculated. Each relaxation kept its starting symmetry, so a lower form with less would have been missed. Zero-point motion and the entropy of vibrations are left out."], "structure": {"cell": {"a": 2.885, "c": 13.116}, "sites": [["V", "4f", "1/3", "2/3", 0.5856], ["Al", "2c", "1/3", "2/3", 0.25], ["C", "2a", 0, 0, 0]], "relaxed_in": "r²SCAN", "starting_structure": "a calculated one from the Materials Project"}, "values": {"replaces": "Al", "heat_of_solution_from_its_element_eV": 0.05, "chemical_potential_of_the_replaced_atom_for_that_heat_from_its_element_eV": -0.67, "heat_of_solution_at_saturation_eV": 0.07, "change_of_volume_Å3_per_solute_atom": 4.2}, "ground_state": {"method": "r²SCAN", "program": "dft", "energy_above_hull_meV_per_atom": 0, "magnetic_order": "none"}, "notes_on_the_results": {"notes": ["Its heat of solution on Al is 0.05 eV, counted from grey Sn (space group Fd-3m). That is for the growth of the host that favours the solute most, with a chemical potential, counted from the element at 0 K, of −0.67 eV for Al, in equilibrium with solid V₂C from the Materials Project. It would be 3.66 eV on V and 7.30 eV on C, in the growth that favours each. So those differences aren't site preferences. In a growth in which the host is poorest in Al, the Sn prefers the site of Al to that of V by 4.33 eV. In a growth in which the host is poorest in V, the Sn prefers the site of Al to that of V by 3.11 eV. In a growth in which the host is poorest in C, the Sn prefers the site of Al to that of V by 3.93 eV. At saturation the heat on Al is 0.07 eV, with chemical potentials, counted from the elements at 0 K, of 0.00 eV for Sn and −0.65 eV for Al, in equilibrium with elemental Sn, solid V₁₂Al₃C₈ from the Materials Project and solid V₂Sn from OQMD. That heat depends on how stable solid V₂Sn really is, for which only a predicted structure was used. The higher that is, the less dissolves. r²SCAN puts grey tin about 0.1 eV too low beside the metal, which raises a heat that is counted from it.", "Relaxing moves the nearest atoms: 6 V by 0.03 Å outwards on average; 6 Al by 0.07 Å outwards on average. By the cell's stress and the host's bulk modulus, each atom of Sn would swell the crystal by 4.2 Å³, or 36% of a mean atom's volume. No moment was put on the solute."]}, "run_times": {"this_property": ["Choice of a supercell: 2 s on 16 vCPUs (Intel Xeon).", "r²SCAN single point, 3 runs (8 atoms, 2,160 k-points): 7 to 13 s each on 4 vCPUs, summing to 32 s.", "r²SCAN single point, 6 runs (96 atoms): from 82 s (18 k-points, spin-polarised) to 3.0 min (180 k-points) on 16 vCPUs (AMD EPYC), summing to 13 min.", "r²SCAN relaxation in a fixed cell, 6 runs (96 atoms, 18 k-points): from 38 s to 81 s (both of those: 4 steps) on 16 vCPUs (AMD EPYC), summing to 6.5 min.", "Together these used 5.2 vCPU-hours.", "Its runs, timed or not, include those on the perfect crystal, but not any shared ones behind its elements' energies and its competing phases."]}}